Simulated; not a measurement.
{"formula": "Ni6SnTeSe", "space_group": "I4mm", "property": "relaxed structure and formation energy", "method": {"name": "r²SCAN", "program": "dft", "known_error": "On magnetic metals in our tests, it missed measured formation enthalpies by 0.08 eV per atom and volumes by 2% on average. Its competing phases and elements may have used any of our builds. Put on one zero, their energies agreed within 0.13 meV per atom in nine of ten, but about one magnetic run in fifty ended in another state."}, "notes": ["A learned potential took the relaxation's first steps, and DFT finished it. No distortion of lower symmetry was looked for, except any that an order of spins or orbitals brings, so the crystal may be unstable against one.", "The values with spin–orbit coupling rest on a further run, with no atom moved and the spins started along c. All the others leave it out.", "The hull is built from a list of measured and predicted phases of these elements, in the same method. Most of those were relaxed by a learned potential and then loosely by DFT, which in a few left the potential's cell as it was.", "In our tests the cohesive energies of 22 transition metals missed by 0.4 eV per atom on average, and a compound carries its elements' errors in proportion.", "The states at the Fermi level are averaged over about 0.1 eV.", "A label such as Ni1 counts that element's sites, in the structure's order.", "Our list of phases has no other structure of this formula, so none was compared."], "caution": "Some of these results are doubtful; see the notes after them.", "values": {"formation_energy_eV_per_atom": -0.186, "energy_above_hull_meV_per_atom": 28, "cohesive_energy_eV_per_atom": 4.18, "band_gap_eV": 0.0, "states_at_fermi_level_per_eV_per_atom": 0.55, "unenhanced_sommerfeld_coefficient_mJ_per_K2_per_mol_of_atoms": 1.3, "density_g_per_cm3": 8.69, "volume_Å3_per_atom": 14.38, "magnetic_order": "ferromagnetic", "kind_of_order_is_decided_in_this_method": false, "net_moment_μB_per_formula_unit": 0.26, "formation_energy_with_spin_orbit_eV_per_atom": -0.182, "band_gap_with_spin_orbit_eV": 0.0, "dimensions_of_bonding": 3, "is_polar": true, "nearest_neighbours_Å": {"Ni–Se": 2.32, "Ni–Te": 2.54, "Ni–Ni": 2.6, "Ni–Sn": 2.6}, "neighbours": {"Ni1": "8 Ni (4 at 2.60 and 4 at 2.62 Å) and 4 Sn at 2.64 Å [cuboctahedron]", "Ni2": "1 Se at 2.33 Å, 4 Te at 2.65 Å and 4 Ni at 2.68 Å", "Ni3": "2 Se at 2.32 Å (107° apart), 6 Ni (2 at 2.60 and 4 at 2.64 Å) and 2 Sn at 2.62 Å", "Ni4": "2 Te at 2.54 Å, 2 Sn at 2.60 Å and 8 Ni (2 at 2.62, 4 at 2.64 and 2 at 2.68 Å)", "Sn": "12 Ni (4 at 2.60, 4 at 2.62 and 4 at 2.64 Å) [cuboctahedron]", "Te": "8 Ni (4 at 2.54 and 4 at 2.65 Å)", "Se": "5 Ni (4 at 2.32 and 1 at 2.33 Å)"}, "shortest_distances_of_other_pairs_Å": {"Sn–Sn": 3.73}, "lowest_mixture_of_other_formulas": [{"formula": "Ni5SnSe2", "space_group": "I4/mmm", "share_of_atoms": 0.444, "formation_energy_eV_per_atom": -0.277, "structure_is_from": "Alexandria"}, {"formula": "Ni5SnTe2", "space_group": "I4/mmm", "share_of_atoms": 0.444, "formation_energy_eV_per_atom": -0.205, "structure_is_from": "Alexandria"}, {"formula": "Ni", "share_of_atoms": 0.111}], "energy_above_that_mixture_meV_per_atom": 28}, "structure": {"cell": {"a": 3.734, "c": 18.562}, "sites": [["Ni", "2a", 0, 0, 0], ["Ni", "2a", 0, 0, 0.2975], ["Ni", "4b", 0, 0.5, 0.0977], ["Ni", "4b", 0, 0.5, 0.4012], ["Sn", "2a", 0, 0, 0.4985], ["Te", "2a", 0, 0, 0.808], ["Se", "2a", 0, 0, 0.172]], "relaxed_in": "r²SCAN", "before_relaxation": {"source": "a calculated one, made by putting other elements into a structure from the Materials Project or the Crystallography Open Database and relaxing it with the learned potential PET-OMat", "space_group": "I4mm", "cell": {"a": 3.764, "c": 18.645}, "sites": [["Ni", "2a", 0, 0, 0], ["Ni", "2a", 0, 0, 0.2991], ["Ni", "4b", 0, 0.5, 0.0988], ["Ni", "4b", 0, 0.5, 0.4007], ["Sn", "2a", 0, 0, 0.4992], ["Te", "2a", 0, 0, 0.8067], ["Se", "2a", 0, 0, 0.1731]]}}, "notes_on_the_results": {"notes": ["Another state ties with parallel spins, which are shown by convention.", "Through its 4 Te and 1 Se, Ni2 shares edges with 8 Ni, and corners with 16 Ni (Ni–Se/Te–Ni 125 to 172°). Through its 2 Se, Ni3 shares corners with 8 Ni (Ni–Se–Ni 69 to 126°). Through its 2 Te, Ni4 shares edges with 2 Ni, and corners with 10 Ni (Ni–Te–Ni 63 to 125°). That count leaves out Sn.", "The formation energy is relative to ferromagnetic fcc Ni, grey Sn, trigonal Te and trigonal Se.", "The magnetic order is undecided, since the lowest states are too close to rank with confidence. DFT often gives a metal weak moments that the real one lacks, so this one's may not be real.", "Its states at the Fermi level have no value with spin–orbit coupling, since the ground state and the further runs with it and without it don't all have the same net moment, which may or may not be the coupling's doing."]}, "run_times": {"relaxation_and_ground_state": ["r²SCAN single point, 9 runs: from 14 s (9 atoms, 72 k-points, spin-polarised) to 1.8 min (9 atoms, 784 k-points, spin-polarised) on 4 vCPUs (AMD EPYC), summing to 7.9 min.", "r²SCAN single point, 6 runs (spin-polarised): from 37 s (18 atoms, 128 k-points, light settings) to 2.5 min (36 atoms, 98 k-points, light settings) on 16 vCPUs (AMD EPYC), summing to 8.5 min.", "r²SCAN relaxation (9 atoms, 288 k-points, spin-polarised, 5 steps): 37 s on 16 vCPUs (AMD EPYC).", "r²SCAN single point with band energies (9 atoms, 784 k-points, bands at 157 k-points, spin-polarised): 40 s on 16 vCPUs (AMD EPYC).", "r²SCAN single point with density of states (9 atoms, 144 k-points, 1,152-point k-mesh for the density of states, spin-polarised): 18 s on 16 vCPUs (AMD EPYC).", "r²SCAN+SOC single point with density of states (9 atoms, 144 k-points, 1,152-point k-mesh for the density of states): 37 s on 16 vCPUs (AMD EPYC).", "Together these used 3.4 vCPU-hours."]}}